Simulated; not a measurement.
{"formula": "Sc2CrTeO8", "space_group": "Cmmm", "property": "magnetocrystalline anisotropy and orbital moments", "method": {"name": "r²SCAN with spin–orbit coupling, in the projected form, by second variation", "program": "dft", "known_error": "Our tests hardly cover such a crystal, and so don't give its error. r²SCAN has no unique form for spins that can tilt. On 60 random magnets with small cells, in the DFT code but with older PAW data and coarser k-meshes, the spin–orbit part in its multicollinear form, which we trust less, differed from the projected form's by a median of 21%, and had the other sign for 6. In the projected form, second variation came within 10% of self-consistent runs for 56 of the 58 of those that had both."}, "notes": ["The anisotropy is for 0 K, and includes the dipolar energy. We haven't tested the orbital moments against measurements.", "An element's sites are numbered as they come in the structure.", "The remaining notes are on the crystal's structure and ground state.", "r²SCAN can choose the wrong magnetic order, or give one to a crystal that really has none."], "caution": "Some of these results are doubtful; see the notes after them.", "structure": {"cell": {"a": 6.495, "b": 6.762, "c": 6.156}, "sites": [["Sc", "4k", 0, 0, 0.2443], ["Cr", "2b", 0.5, 0, 0], ["Te", "2c", 0.5, 0, 0.5], ["O", "4g", 0.2166, 0, 0], ["O", "4h", 0.2075, 0, 0.5], ["O", "8n", 0, 0.316, 0.2559]], "relaxed_in": "r²SCAN", "starting_structure": "a calculated one from the Alexandria database"}, "values": {"anisotropy_constant_MJ_per_m3": 0.21, "anisotropy_energy_meV_per_magnetic_atom": 0.18, "easy_axis": "a", "hard_axis": "b", "direction_is_clear_of_the_known_error": null, "orbital_moments_μB": {"spins along a": {"Cr": -0.048, "O1": 0.005}, "spins along c": {"Cr": -0.024, "O1": 0.0}}}, "ground_state": {"method": "r²SCAN", "program": "dft", "energy_above_hull_meV_per_atom": 76, "magnetic_order": "antiferromagnetic"}, "notes_on_the_results": {"notes": ["In the calculated order, spins are opposed in all of the Cr–Cr pairs at 4.69 Å and in all at 6.16 Å. The real crystal's pattern can be another.", "These values may be far off, even in sign, since it is an insulator whose Cr has 2 of one spin's d orbitals, and none of the other's, over 80% full.", "Spin–orbit coupling is added to the collinear state by second variation. In r²SCAN the spin moments within atomic spheres are Cr ±1.70, O1 ±0.06 μB. Without spin–orbit coupling, and on a rough k-mesh, the gap is about 0.6 eV.", "The easiest direction comes out as a. Spins along c cost 0.180 meV per magnetic atom more, and along b, the hardest, 0.276. The barrier between the first two is K = 0.214 MJ/m³. In our tests on insulators semilocal functionals have missed by as much as this K, so which direction is easiest is in some doubt.", "In meV per magnetic atom, the energy along c less that along a is made of +0.188 from spin–orbit coupling in second variation and −0.008 from the dipolar fields between the atoms (without a sample's shape). Half the change in each element's spin–orbit energy is Sc −0.006, Cr +0.145, Te +0.009, O +0.039. That splits what two elements cause together equally between them, and would add up to the first part if second order were exact.", "Orbital moments are means over a site's atoms, projected on orthogonalised (Löwdin) atomic orbitals, in second variation, and positive where parallel to the atom's spin.", "The dipolar part is summed over the spin density of the run without spin–orbit coupling. It leaves out each atom's field on itself, taking an atom to be all the points that lie nearest to it. With touching spheres as the atoms, it would be −0.011 meV per magnetic atom, in place of −0.008.", "In its projected form, r²SCAN sees the spin density only along the direction that is being tested, so a tilt of the spins away from that direction has no exchange field.", "The finest k-mesh has 600 points, with a smearing of 0.05 eV. The directions are compared by their free energies at that smearing. The PAW data and the cutoff, of 594 eV, are the defaults of the DFT code.", "The remaining notes are on the crystal's structure and ground state.", "Without a U, the gap in r²SCAN of a compound with moments on an open d shell can be several times too narrow."]}, "run_times": {"this_property": ["r²SCAN single point (24 atoms, 75 k-points, spin-polarised): 52 s on 4 vCPUs (Intel Xeon).", "NumPy and SciPy, dipolar sum over the spin density: 32 s on 4 vCPUs (Intel Xeon).", "r²SCAN single point with force-theorem magnetic anisotropy, continued from the converged state (24 atoms, 75 k-points, 600-point k-mesh for the non-self-consistent bands, spin-polarised): 11 min on 4 vCPUs (Intel Xeon).", "Together these used 48 vCPU-minutes."]}}